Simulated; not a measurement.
{"formula": "Tl2Pb2NpO6", "space_group": "C2/m", "property": "Bader charges", "method": {"name": "r²SCAN+U (U = 1 eV on Np), with Bader's analysis of the density", "program": "our DFT code", "known_error": "In our tests on over 100 crystals, our DFT code's and VASP's mean charges of an element differed by 0.01 e in the median, and by about 0.3 e at most, in perchlorates, where our DFT code's match a calculation with all the electrons."}, "notes": ["Sites are numbered by element in the order of the structure's list, and are given only where an element's atoms differ by 0.05 e or more.", "A Bader charge is not an oxidation state: in a salt it's usually smaller, and in an alloy it also counts how the atoms share the space.", "Our own script averages the atoms' charges, and gives any maximum of the density on a bond between two like atoms of a non-metal or metalloid to those atoms.", "The values leave out spin–orbit coupling.", "The remaining notes are on the crystal's structure and ground state.", "The ground state's moments on neptunium are the spins alone, without the orbital moments that spin–orbit coupling brings. The real moments on neptunium, and their order, may be quite different, or they may vanish.", "With spin–orbit coupling a gap in r²SCAN+U is usually too narrow, so it needn't be nearer the real one than the gap without.", "r²SCAN+U can choose the wrong magnetic order, or give one to a crystal that really has none."], "caution": "The crystal's structure or ground state is in some doubt; see the notes after the results.", "values": {"mean_charges_e": {"Tl": 0.73, "Pb": 1.33, "Np": 2.75, "O": -1.15}, "charges_of_unlike_sites_e": {"O1": -1.1, "O2": -1.17}, "mean_basin_volumes_Å3": {"Tl": 29.8, "Pb": 23.6, "Np": 14.2, "O": 15.3}}, "structure": {"cell": {"a": 6.699, "b": 10.413, "c": 6.594, "beta": 104.4}, "sites": [["Tl", "4g", 0, 0.178, 0], ["Pb", "4h", 0, 0.3308, 0.5], ["Np", "2c", 0, 0, 0.5], ["O", "4i", 0.159, 0, 0.2814], ["O", "8j", 0.1864, 0.1525, 0.6596]], "relaxed_in": "r²SCAN+U (U = 1 eV on Np)", "starting_structure": "a calculated one from the Alexandria database"}, "ground_state": {"method": "r²SCAN+U", "program": "our DFT code", "energy_above_hull_meV_per_atom": 71, "magnetic_order": "ferromagnetic", "kind_of_order_is_decided_in_this_method": false}, "notes_on_the_results": {"notes": ["The basins leave out 4% of the cell, where the density is under 0.001 electrons per bohr³.", "The remaining notes are on the crystal's structure and ground state.", "The magnetic order is undecided, since the lowest states are too close to rank with confidence.", "The gap depends on the order: in r²SCAN+U and on the same k-points, another state, with opposed spins and no net moment, has a gap that is 0.13 eV wider."]}, "run_times": {"this_property": ["Our DFT code, r²SCAN+U single point with Bader charges (11 atoms, 192 k-points, spin-polarised): 43 s on 16 vCPUs (Intel Xeon)."]}}